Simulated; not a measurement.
{"formula": "Ca3CdSe4", "space_group": "P4/mmm", "property": "effective masses", "method": {"name": "r²SCAN+rVV10 without spin–orbit coupling or phonons, as the bare bands' conductivity masses, averaged over each edge's carriers at 300 K", "program": "The DFT code and BoltzTraP2 26.3.1", "known_error": "In our tests against HSE06 with spin–orbit coupling, r²SCAN's mean masses were 8% off for the electrons of 12 semiconductors and 13% off for the holes of nine, which were mostly too light."}, "notes": ["A carrier's mass is the harmonic mean over directions.", "The distance to the next band is the least at one k-point, among the states within 0.1 eV of the edge.", "Values are capped at 50 mₑ. A heavier mass is only rough, and the interpolation's noise can make it far too light.", "The remaining notes are on the crystal's structure and ground state.", "The gap in r²SCAN+rVV10 is typically 20 to 30% too narrow, by our tests."], "structure": {"cell": {"a": 4.138, "c": 11.686}, "sites": [["Ca", "1a", 0, 0, 0], ["Ca", "2h", 0.5, 0.5, 0.2538], ["Cd", "1b", 0, 0, 0.5], ["Se", "1c", 0.5, 0.5, 0], ["Se", "1d", 0.5, 0.5, 0.5], ["Se", "2g", 0, 0, 0.255]], "relaxed_in": "r²SCAN+rVV10", "starting_structure": "a calculated one from the Alexandria database"}, "values": {"electron_mass_mₑ": 0.25, "electron_masses_by_direction_mₑ": {"in the ab plane": 0.26, "along c": 0.23}, "electron_density_of_states_mass_mₑ": 0.24, "effective_density_of_conduction_states_at_300_K_per_cm3": 3e+18, "conduction_bottom_at": "Γ", "distance_to_the_next_conduction_band_eV": 0.83, "hole_mass_mₑ": 0.51, "hole_masses_by_direction_mₑ": {"in the ab plane": 0.34, "along c": "over 50"}, "hole_density_of_states_mass_mₑ": 2.0, "effective_density_of_valence_states_at_300_K_per_cm3": 7.2e+19, "valence_top_at": "X", "distance_to_the_next_valence_band_eV": 0.48}, "ground_state": {"method": "r²SCAN+rVV10", "program": "dft", "energy_above_hull_meV_per_atom": 33, "magnetic_order": "none"}, "notes_on_the_results": {"notes": ["Holes, whose edge lies at X: 0.34 mₑ in the ab plane and over 730 along c, with a harmonic mean of 0.51. Their density-of-states mass, with all bands and valleys, is 2.02 mₑ. At the edge's own wavevector, the next band lies 0.64 eV lower. Among the states within 0.1 eV of the edge, that vertical distance falls to about 0.48 eV."]}, "run_times": {"this_property": ["r²SCAN+rVV10 single point with band energies (8 atoms, 50 k-points, bands at 40 k-points): 15 s on 4 vCPUs (Intel Xeon).", "r²SCAN+rVV10 single point with band energies, 5 runs (8 atoms, 50 k-points): from 13 s (bands at 255 k-points) to 38 s (bands at 320 k-points) on 16 vCPUs (Intel Xeon), summing to 1.8 min.", "BoltzTraP2, band interpolation and Boltzmann transport (8 atoms, 5 bands, 679 irreducible k-points): 13 s on 4 vCPUs (AMD EPYC).", "Together these used 30 vCPU-minutes."]}}